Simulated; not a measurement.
{"formula": "Zr3IrAu2Al3", "space_group": "P-62m", "property": "relaxed structure and formation energy", "method": {"name": "r²SCAN", "program": "our DFT code", "known_error": "On alloys and other crystals with few anions or none in our tests, it missed measured formation enthalpies by 0.05 eV per atom and volumes by 1.5% on average. Its competing phases and elements may have used any of our builds. Put on one zero, their energies agreed within 0.13 meV per atom in nine of ten, but about one magnetic run in fifty ended in another state."}, "notes": ["A learned potential took the relaxation's first steps, and DFT finished it. No distortion of lower symmetry was looked for, except any that an order of spins or orbitals brings, so the crystal may be unstable against one.", "The values with spin–orbit coupling rest on a further run, with no atom moved. All the others leave it out. In our tests on six compounds, our DFT code and VASP differed by 0.01 eV per atom on average in the coupling's effect on the formation energy.", "The hull is built from a list of measured and predicted phases of these elements, in the same method. Most of those were relaxed by a learned potential and then loosely by DFT, which in a few left the potential's cell as it was.", "In our tests the cohesive energies of 22 transition metals missed by 0.4 eV per atom on average, and a compound carries its elements' errors in proportion.", "The states at the Fermi level are averaged over about 0.1 eV.", "The formation energy is relative to ω-Zr (lower in r²SCAN than its usual form), fcc Ir, fcc Au and fcc Al.", "Our list of phases has no other structure of this formula, so none was compared."], "values": {"formation_energy_eV_per_atom": -0.862, "energy_above_hull_meV_per_atom": 0, "cohesive_energy_eV_per_atom": 5.51, "band_gap_eV": 0.0, "states_at_fermi_level_per_eV_per_atom": 0.46, "unenhanced_sommerfeld_coefficient_mJ_per_K2_per_mol_of_atoms": 1.09, "density_g_per_cm3": 9.57, "volume_Å3_per_atom": 18.14, "magnetic_order": "none", "formation_energy_with_spin_orbit_eV_per_atom": -0.894, "band_gap_with_spin_orbit_eV": 0.0, "states_at_fermi_level_with_spin_orbit_per_eV_per_atom": 0.49, "dimensions_of_bonding": 3, "is_polar": false, "nearest_neighbours_Å": {"Ir–Al": 2.62, "Au–Al": 2.63, "Zr–Ir": 2.75}, "neighbours": {"Zr": "1 Ir at 2.75 Å, 4 Au at 2.91 Å, 6 Al (2 at 3.15 and 4 at 3.16 Å) and 4 Zr at 3.55 Å", "Ir": "6 Al at 2.62 Å and 3 Zr at 2.75 Å", "Au": "3 Al at 2.63 Å and 6 Zr at 2.91 Å", "Al": "2 Ir at 2.62 Å, 2 Au at 2.63 Å, 2 Al at 2.81 Å and 6 Zr (2 at 3.15 and 4 at 3.16 Å)"}, "shortest_distances_of_other_pairs_Å": {"Au–Au": 3.9}, "lowest_mixture_of_other_formulas": [{"formula": "ZrAuAl", "space_group": "Pnma", "share_of_atoms": 0.533, "formation_energy_eV_per_atom": -0.689, "structure_is_from": "Alexandria"}, {"formula": "Zr6Ir5Al7", "space_group": "P6_3/mcm", "share_of_atoms": 0.4, "formation_energy_eV_per_atom": -1.01, "structure_is_by_analogy": true}, {"formula": "ZrAu2", "space_group": "I4/mmm", "share_of_atoms": 0.067, "formation_energy_eV_per_atom": -0.637, "structure_is_from": "the Materials Project"}], "energy_above_that_mixture_meV_per_atom": -48}, "structure": {"cell": {"a": 6.762, "c": 4.124}, "sites": [["Zr", "3f", 0.4072, 0, 0], ["Ir", "1a", 0, 0, 0], ["Au", "2d", "1/3", "2/3", 0.5], ["Al", "3g", 0.7601, 0, 0.5]], "relaxed_in": "r²SCAN", "before_relaxation": {"source": "a calculated one from the Open Quantum Materials Database", "space_group": "P-62m", "cell": {"a": 6.805, "c": 4.143}, "sites": [["Zr", "3f", 0.4062, 0, 0], ["Ir", "1a", 0, 0, 0], ["Au", "2d", "1/3", "2/3", 0.5], ["Al", "3g", 0.7595, 0, 0.5]]}}, "notes_on_the_results": {"notes": ["The relaxed crystal is itself among the listed phases, one from OQMD.", "No lower state came from starting with parallel or opposed spins."]}, "run_times": {"relaxation_and_ground_state": ["The learned potential PET-MAD, first guess at the structure, which DFT may not use (9 atoms): 15 s on 4 vCPUs (AMD EPYC).", "Our DFT code, r²SCAN single point, 11 runs: from 9 s (9 atoms, 360 k-points, light settings) to 27 s (18 atoms, 135 k-points, spin-polarised, light settings) on 4 vCPUs (AMD EPYC), summing to 3.0 min.", "Our DFT code, r²SCAN single point, 3 runs (18 atoms, spin-polarised, light settings): from 15 s to 23 s (both of those: 180 k-points) on 16 vCPUs (AMD EPYC), summing to 57 s.", "Our DFT code, r²SCAN relaxation (9 atoms, 324 k-points, 4 steps): 24 s on 4 vCPUs (AMD EPYC).", "Our DFT code, r²SCAN single point with band energies (9 atoms, 360 k-points, bands at 134 k-points): 10 s on 16 vCPUs (AMD EPYC).", "Our DFT code, r²SCAN single point with density of states (9 atoms, 175 k-points, 1,400-point k-mesh for the density of states): 20 s on 4 vCPUs (AMD EPYC).", "Our DFT code, r²SCAN+SOC single point with density of states (9 atoms, 175 k-points, 1,400-point k-mesh for the density of states): 22 s on 16 vCPUs (AMD EPYC).", "Together these used 40 vCPU-minutes."]}}